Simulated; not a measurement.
{"formula": "Cu3Ni2RhO6", "space_group": "C2/m", "property": "magnetic ground state among collinear orders", "method": {"name": "r²SCAN+U (U = 2.4 eV on Ni)", "program": "dft", "known_error": "On oxides and halides with a U in our tests, it told rightly whether a magnet has a net moment or is an antiferromagnet in 158 of 184, missed measured ordered moments by 0.3 μB on average, and gave an order to 10 of 11 that really have none. Its competing phases and elements may have used any of our builds. Put on one zero, their energies agreed within 0.13 meV per atom in nine of ten, but about one magnetic run in fifty ended in another state."}, "notes": ["The moments are spins alone, and a site's is that within a sphere whose radius is about 0.4 of its atom's shortest bond. That holds only a third to three quarters of a 4d or 5d ion's spin.", "A label such as Cu1 counts that element's sites, in the structure's order.", "The polarisation is averaged over about 0.1 eV.", "r²SCAN binds monovalent Cu in oxides too weakly against divalent Cu and the metal, by about 0.1 eV for each Cu atom in our test against measurement. So it makes Cu₂O unstable against CuO and Cu, though the real one is stable."], "caution": "Some of these results are doubtful; see the notes after them.", "values": {"magnetic_order": "ferrimagnetic", "kind_of_order_is_decided_in_this_method": true, "net_moment_μB_per_formula_unit": 2.0, "magnetisation_T": 0.18, "site_moments_μB": {"Cu1": -0.2, "Cu2": -0.19, "Ni": 1.56, "Rh": -0.42}, "spin_polarisation_at_fermi_level_percent": 100, "whole_band_gap_of_the_insulating_spin_eV": 2.18, "list_of_orders": [{"order": "parallel spins on Ni with Rh opposed", "energy_meV_per_magnetic_atom": 0}, {"order": "spins opposed in none of the Ni–Ni pairs at 3.00 Å, all at 5.93 Å and all at 6.63 Å", "energy_meV_per_magnetic_atom": 43}, {"order": "spins opposed in 2/3 of the Ni–Ni pairs at 3.00 Å, 3/4 at 5.93 Å and none at 6.63 Å (0.2 μB on Rh)", "energy_meV_per_magnetic_atom": 62}, {"order": "spins opposed in 2/3 of the Ni–Ni pairs at 3.00 Å, half at 5.93 Å and none at 6.63 Å (0.3 μB on Rh)", "energy_meV_per_magnetic_atom": 65}, {"order": "spins opposed in all of the Ni–Ni pairs at 3.00 Å, half at 5.93 Å and none at 6.63 Å", "energy_meV_per_magnetic_atom": 87}]}, "structure": {"cell": {"a": 5.197, "b": 9.024, "c": 5.931, "beta": 107.17}, "sites": [["Cu", "2a", 0, 0, 0], ["Cu", "4g", 0, 0.3428, 0], ["Ni", "4h", 0, 0.1668, 0.5], ["Rh", "2d", 0, 0.5, 0.5], ["O", "4i", 0.1089, 0, 0.3175], ["O", "8j", 0.1034, 0.3356, 0.3177]], "relaxed_in": "r²SCAN+U (U = 2.4 eV on Ni)", "starting_structure": "a guess, made by putting other elements into another crystal's structure, and relaxing or resizing it with learned potentials"}, "ground_state": {"method": "r²SCAN+U", "program": "dft", "energy_above_hull_meV_per_atom": 42}, "notes_on_the_results": {"notes": ["By their coarse meshes of k-points, the list's energies can be several meV off.", "This is the lowest state found from 33 collinear starts. The list's distances and energies, per Ni, are from rougher runs with fewer k-points, on the structure relaxed from parallel spins. With the two compared states relaxed and with the full k-points, the best other state whose large spins aren't parallel lies 42 meV per Ni higher. The list leaves out further states, from +75 up.", "The electrons with a U may settle in several states, and this is the lowest that a search found in this cell.", "It is a half-metal, with its gap in the minority spin.", "The crystal comes out as a metal with its U, which suits insulators: a U favours moments, and an order of charges or orbitals that would open a gap can be missed.", "The ground state leaves out spin–orbit coupling, which is strong on Rh, and can change or remove the moments, and with them the order and any gap."]}}